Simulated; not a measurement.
{"formula": "TaAs", "space_group": "I4_1md", "property": "core-level shift in X-ray photoemission", "of": {"line": "Ta 4f", "reference": "tantalum, in space group 229"}, "method": {"name": "r²SCAN without spin–orbit coupling, with a core electron lifted to the Fermi level on one atom in a supercell of 36 atoms, and the valence electrons relaxed (ΔSCF). Our own script subtracts the reference crystal's result", "program": "VASP 6.6.1", "known_error": "In our tests on 43 lines of metals it missed the measured shifts by 0.3 eV on average, and Pd's and Pt's in intermetallics were about 0.6 too high."}, "notes": ["A positive shift is a higher binding energy than the reference's. The initial-state part is from the level's depth in the ground state, and the screening part is positive where the hole is screened less well than in the reference. Satellites, vibrations and surfaces are left out.", "The level's depth is from the crystal's own cell, and the screening part from two runs of the supercell with the same settings, with the hole and without. There the hole's atom is a species of its own, and the others may have softer PAW files.", "The reference was calculated at its measured structure."], "caution": "The crystal's structure or ground state is in some doubt; see the notes after the results.", "structure": {"cell": {"a": 3.442, "c": 11.713}, "sites": [["Ta", "4a", 0, 0, 0], ["As", "4a", 0, 0, 0.4174]], "relaxed_in": "r²SCAN", "starting_structure": "a calculated one from the Materials Project"}, "values": {"binding_energy_from_the_fermi_level_eV": 23.17, "binding_energy_shift_eV": 1.57, "initial_state_part_eV": 1.55, "screening_part_eV": 0.02, "counted_from": "the Fermi level", "reference_counted_from": "the Fermi level"}, "ground_state": {"method": "r²SCAN", "program": "our DFT code", "energy_above_hull_meV_per_atom": 0, "magnetic_order": "none"}, "notes_on_the_results": {"notes": ["The remaining notes are on the crystal's structure and ground state.", "Only estimates put some other structures of this formula higher, so one may still be lower. They rest partly on a stored DFT result in VASP's r²SCAN, shifted by a fit to the scale of our DFT code's r²SCAN, and partly on a structure that a learned potential relaxed, and DFT didn't.", "The ground state's bands, in r²SCAN, touch or overlap only slightly, and that functional can close a real gap."]}, "run_times": {"this_property": ["VASP, r²SCAN ground state with its core levels, 2 runs: 19 s (1 atom, 23×23×23 k-mesh) and 27 s (4 atoms, 3,087 k-points) on 16 vCPUs (AMD EPYC).", "VASP, r²SCAN ΔSCF core-level binding energy from a ground state and a core-hole run, 2 runs: 4.6 min (36 atoms, 45 k-points) and 5.0 min (27 atoms, 4×4×4 k-mesh) on 16 vCPUs (Intel Xeon).", "Together these used 2.7 vCPU-hours.", "Its runs, timed or not, include those on its reference."]}}